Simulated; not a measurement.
{"material": "amorphous SiO₂/largely crystalline HfO₂ with an oxide layer of 75% Sn and 25% Li", "family": "dipole layers between amorphous silica and largely crystalline hafnia", "design": {"dopant": "Sn", "codopant": "Li", "share": 25}, "added_cations_1e14_per_cm2": {"Li": 1.81, "Sn": 5.44}, "method": "Learned potentials made this structure. NEP89 quenched the two films, and PET-MAD relaxed them, and then, with every mass set to 25 u, melted the middle of the stack at 5000 K, held it at 3200 K for 4.5 ps, cooled it to 1400 K in 9 ps and then to 100 K, and relaxed it. r²SCAN at 500 eV (PAW, Γ point, dipole correction) then relaxed it for up to 12 steps, towards 0.12 eV/Å. Atoms tagged 0 stayed where the potentials put them, and those tagged 2 moved as one body. The undoped stacks' and crystalline oxides' values were calculated beforehand in the DFT code, with the same PAW files. A threshold shift is the vacuum step of a blank, which is the same stack with a layer of HfO₂, less this stack's.", "check_against_measurements": "This method missed its check: for six elements, differences between mean shifts were 0.32 V off, where 0.25 was allowed and predicting no change gives 0.44. That supports a large change's direction, and not its size. The other quantities are unchecked. No measured shift was compared for Li. No measured shift was compared for Sn.", "limits": "There is no silicon channel, gate metal or fixed charge, and the layer was put at the interface by hand. The potentials have no explicit long-range electrostatics. PET-MAD's energies favour large dipoles more than r²SCAN's do, so it probably exaggerates differences between layers. The slab's free faces can set its gap. The melt's height is fixed by an assumed volume for each oxide, which the added thickness mostly repeats.", "note": "This is one small glass. Its step scatters from glass to glass by 0.6 to 1.2 V, depending on the layer, so only the mean of many is a prediction. A state's shares are as the DFT code divides it among the atoms, and another division would give other shares.", "zero_of_the_shifts": "The blank only adds HfO₂ to HfO₂, which should shift nothing, yet its vacuum step lies 0.26 ± 0.05 V from that of the stack with no layer, for an unknown cause. So the zero of these shifts is unsure by about that much, and those from the blank were mostly more negative than the measured ones.", "threshold_shift_of_all_cells_V": {"mean": -0.307, "standard_error": 0.076, "cells": 122, "mean_from_the_stack_with_no_layer": -0.059}, "r2SCAN": {"vacuum_step_hafnia_less_silica_eV": -1.089, "slab_gap_eV": 3.063, "highest_filled_state_shares": {"Si": 0.0, "O": 0.95, "Hf": 0.03, "Sn": 0.01, "Li": 0.0}, "lowest_empty_state_shares": {"Si": 0.01, "O": 0.57, "Hf": 0.09, "Sn": 0.32, "Li": 0.0}, "threshold_shift_V": -0.316, "largest_force_left_eV_per_angstrom": 0.071, "dopants": {"Li": {"effective_coordination_number": 3.85, "oxygen_bond_angstrom": 2.035, "share_of_its_oxygens_on_Si": 0.12, "share_of_its_oxygens_on_Hf": 0.88}, "Sn": {"effective_coordination_number": 5.12, "oxygen_bond_angstrom": 2.037, "share_of_its_oxygens_on_Si": 0.15, "share_of_its_oxygens_on_Hf": 0.81}}, "Si_O_Si_bridges": 46, "oxygens_on_one_Si": 4, "O_O_bonds": 0}, "structure_from_the_learned_potentials": {"cell_angstrom": [10.5, 10.5, 29.0], "elements": "Si O Si O O Si Si O Si O O O O Si O Si O O O O Si O Si O O Si Si Si O O O O Si O O Si O O O Si O O O Si O Si O O O O O O O Si Si O O O O O O O Si Si Si O Si O O Si O O O Hf O O O Hf Hf O Hf O O O O O O O O O O Hf O O O Hf O O O Hf O O O O O Hf O O O Hf O Hf O Hf Hf O Hf O O O O O Hf Hf O Hf Hf O O O Hf O Hf Hf O O Hf O O O Hf O Hf Hf O O O Sn O O O O O O O Sn O Li Sn Li Sn Sn O Sn O", "tags": "000011000110111111111010000111101010110101001101010011001110000000001100122111212212122122211111112122112221221221221211122211112212211221222111111111111111111111111", "positions_angstrom": [[4.75, 7.036, 8.712], [2.42, 5.132, 5.966], [0.911, 1.338, 6.231], [9.968, 1.146, 5.462], [8.33, 0.713, 12.186], [7.318, 5.653, 9.338], [4.015, 5.354, 6.344], [6.361, 6.863, 8.922], [9.177, 10.267, 5.895], [10.178, 7.941, 9.815], [5.648, 0.677, 11.944], [8.077, 5.046, 8.065], [2.212, 4.145, 12.627], [4.259, 0.779, 11.102], [6.507, 4.586, 10.243], [9.102, 7.564, 10.931], [3.22, 4.455, 10.249], [9.47, 7.048, 12.423], [4.527, 0.836, 9.5], [2.066, 8.763, 9.596], [1.799, 4.691, 9.481], [4.184, 5.686, 7.953], [3.051, 8.446, 10.849], [8.884, 2.545, 8.177], [4.571, 6.675, 5.556], [6.017, 2.934, 6.319], [1.333, 4.062, 6.56], [7.021, 1.388, 11.478], [2.48, 7.653, 12.124], [7.401, 5.327, 12.733], [3.465, 9.923, 11.431], [9.097, 10.41, 7.535], [0.716, 3.716, 12.107], [2.568, 8.235, 5.575], [3.514, 2.138, 11.577], [8.727, 3.839, 7.204], [0.278, 9.935, 11.828], [7.028, 1.282, 9.851], [7.56, 3.459, 6.114], [8.957, 5.67, 13.157], [10.188, 4.301, 6.566], [7.082, 2.867, 12.079], [1.618, 2.688, 5.725], [0.97, 7.788, 8.928], [1.493, 6.243, 9.116], [9.343, 10.298, 11.226], [4.386, 8.223, 7.652], [0.542, 2.15, 12.404], [6.209, 0.022, 7.571], [9.656, 0.706, 9.934], [0.701, 8.116, 7.393], [10.209, 9.089, 5.374], [0.67, 4.075, 10.5], [3.501, 3.786, 11.705], [6.171, 10.5, 5.941], [0.667, 1.459, 7.831], [8.383, 6.278, 10.336], [4.91, 4.321, 12.291], [4.218, 7.512, 10.168], [5.818, 1.536, 5.479], [7.659, 10.104, 5.365], [1.819, 3.884, 8.081], [4.148, 8.184, 6.029], [5.887, 1.155, 8.68], [1.2, 8.951, 6.089], [4.926, 4.071, 5.926], [9.696, 1.158, 8.421], [5.078, 9.391, 5.44], [10.009, 4.508, 12.814], [6.47, 4.334, 11.849], [1.77, 10.483, 6.101], [5.759, 2.565, 7.89], [4.259, 7.826, 19.909], [4.303, 2.505, 23.211], [0.303, 9.509, 21.622], [4.449, 9.571, 17.953], [2.005, 9.675, 14.32], [5.724, 9.324, 19.542], [6.969, 7.755, 22.108], [6.609, 0.758, 16.284], [4.306, 6.004, 23.21], [3.16, 0.756, 23.633], [9.407, 0.644, 19.367], [5.602, 7.754, 23.58], [1.168, 7.536, 15.315], [0.305, 6.007, 21.622], [5.553, 9.508, 21.624], [6.904, 9.47, 14.466], [0.35, 4.255, 23.577], [8.079, 2.505, 21.819], [8.081, 6.006, 21.817], [0.015, 5.958, 19.516], [6.815, 7.608, 19.833], [6.688, 2.606, 18.204], [1.402, 4.303, 19.914], [5.191, 5.929, 19.557], [1.311, 9.339, 17.784], [9.098, 5.701, 17.717], [8.409, 4.256, 23.63], [7.877, 7.441, 17.902], [5.55, 2.507, 21.624], [3.161, 7.756, 23.632], [9.241, 2.662, 17.79], [1.505, 7.816, 19.946], [0.3, 2.504, 21.62], [9.555, 2.504, 23.207], [3.159, 4.256, 23.635], [1.369, 0.758, 19.997], [5.601, 4.254, 23.58], [9.558, 9.504, 23.211], [6.484, 5.736, 17.926], [9.554, 6.004, 23.208], [0.353, 0.756, 23.579], [4.787, 6.194, 16.047], [1.718, 4.256, 22.106], [2.831, 9.506, 21.82], [0.21, 2.495, 19.472], [5.554, 6.005, 21.623], [7.109, 9.371, 17.958], [1.197, 6.039, 17.86], [6.524, 7.477, 16.226], [8.412, 0.757, 23.635], [4.305, 9.506, 23.209], [6.968, 0.756, 22.109], [3.985, 4.421, 16.481], [0.156, 9.591, 19.56], [8.165, 0.54, 14.861], [1.368, 2.771, 17.796], [2.828, 2.506, 21.822], [2.832, 6.004, 21.82], [7.811, 4.171, 18.488], [5.601, 0.757, 23.582], [1.718, 0.755, 22.105], [0.328, 9.473, 15.915], [9.388, 4.229, 19.802], [8.08, 9.506, 21.826], [1.72, 7.756, 22.106], [0.99, 1.111, 15.381], [8.411, 7.753, 23.634], [0.352, 7.757, 23.578], [6.967, 4.256, 22.106], [6.659, 4.462, 20.082], [7.766, 0.946, 18.088], [2.608, 4.45, 17.884], [8.363, 9.0, 11.043], [4.027, 4.36, 19.296], [6.68, 0.567, 19.9], [10.47, 2.65, 16.124], [9.756, 9.938, 14.232], [3.763, 6.571, 17.765], [8.917, 6.03, 14.724], [4.078, 8.354, 15.63], [9.479, 7.834, 19.281], [3.87, 6.203, 14.333], [8.904, 2.387, 14.904], [10.41, 6.17, 16.115], [0.761, 4.42, 15.754], [7.957, 7.841, 14.819], [2.898, 8.236, 18.446], [5.404, 2.862, 19.71], [5.73, 9.413, 16.108], [2.781, 7.823, 14.084], [9.409, 7.994, 16.491], [0.861, 0.505, 13.391], [9.206, 0.169, 16.622]]}, "structure_after_r2SCAN": {"cell_angstrom": [10.5, 10.5, 29.0], "elements": "Si O Si O O Si Si O Si O O O O Si O Si O O O O Si O Si O O Si Si Si O O O O Si O O Si O O O Si O O O Si O Si O O O O O O O Si Si O O O O O O O Si Si Si O Si O O Si O O O Hf O O O Hf Hf O Hf O O O O O O O O O O Hf O O O Hf O O O Hf O O O O O Hf O O O Hf O Hf O Hf Hf O Hf O O O O O Hf Hf O Hf Hf O O O Hf O Hf Hf O O Hf O O O Hf O Hf Hf O O O Sn O O O O O O O Sn O Li Sn Li Sn Sn O Sn O", "tags": "000011000110111111111010000111101010110101001101010011001110000000001100122111212212122122211111112122112221221221221211122211112212211221222111111111111111111111111", "positions_angstrom": [[4.75, 7.036, 8.712], [2.42, 5.132, 5.966], [0.911, 1.338, 6.231], [9.968, 1.146, 5.462], [8.284, 0.708, 12.173], [7.317, 5.652, 9.335], [4.015, 5.354, 6.344], [6.361, 6.863, 8.922], [9.177, 10.267, 5.895], [10.186, 7.954, 9.827], [5.615, 0.725, 11.937], [8.077, 5.046, 8.065], [2.161, 4.134, 12.624], [4.228, 0.786, 11.088], [6.479, 4.6, 10.232], [9.085, 7.577, 10.916], [3.187, 4.457, 10.254], [9.402, 7.089, 12.429], [4.52, 0.842, 9.491], [2.069, 8.764, 9.583], [1.774, 4.69, 9.481], [4.184, 5.686, 7.953], [3.039, 8.442, 10.845], [8.884, 2.545, 8.177], [4.571, 6.675, 5.556], [6.017, 2.934, 6.319], [1.333, 4.062, 6.56], [6.995, 1.407, 11.465], [2.436, 7.668, 12.117], [7.338, 5.358, 12.707], [3.468, 9.913, 11.421], [9.097, 10.41, 7.535], [0.658, 3.736, 12.101], [2.568, 8.235, 5.575], [3.454, 2.131, 11.557], [8.727, 3.839, 7.204], [0.214, 9.943, 11.853], [7.025, 1.282, 9.844], [7.56, 3.459, 6.114], [8.888, 5.702, 13.147], [10.188, 4.301, 6.566], [7.076, 2.887, 12.054], [1.618, 2.688, 5.725], [0.97, 7.788, 8.928], [1.477, 6.241, 9.107], [9.296, 10.302, 11.213], [4.386, 8.223, 7.652], [0.443, 2.177, 12.422], [6.209, 0.022, 7.571], [9.651, 0.71, 9.934], [0.701, 8.116, 7.393], [10.209, 9.089, 5.374], [0.635, 4.08, 10.491], [3.451, 3.772, 11.704], [6.171, 10.5, 5.941], [0.667, 1.459, 7.831], [8.396, 6.275, 10.319], [4.871, 4.295, 12.282], [4.201, 7.497, 10.168], [5.818, 1.536, 5.479], [7.659, 10.104, 5.365], [1.819, 3.884, 8.081], [4.148, 8.184, 6.029], [5.887, 1.155, 8.68], [1.2, 8.951, 6.089], [4.926, 4.071, 5.926], [9.696, 1.158, 8.421], [5.078, 9.391, 5.44], [9.959, 4.56, 12.79], [6.429, 4.34, 11.833], [1.77, 10.483, 6.101], [5.759, 2.565, 7.89], [4.134, 7.85, 19.917], [4.174, 2.543, 23.22], [0.174, 9.547, 21.632], [4.311, 9.598, 17.967], [1.889, 9.701, 14.323], [5.594, 9.358, 19.551], [6.84, 7.793, 22.118], [6.473, 0.783, 16.295], [4.177, 6.042, 23.219], [3.031, 0.794, 23.642], [9.292, 0.675, 19.37], [5.473, 7.792, 23.59], [1.027, 7.563, 15.3], [0.176, 6.045, 21.632], [5.425, 9.546, 21.634], [6.786, 9.495, 14.476], [0.221, 4.293, 23.587], [7.95, 2.543, 21.829], [7.953, 6.044, 21.827], [-0.11, 5.978, 19.524], [6.689, 7.648, 19.839], [6.568, 2.641, 18.211], [1.282, 4.34, 19.915], [5.076, 5.957, 19.575], [1.18, 9.367, 17.79], [8.969, 5.737, 17.718], [8.281, 4.294, 23.64], [7.747, 7.476, 17.918], [5.422, 2.545, 21.633], [3.033, 7.794, 23.641], [9.125, 2.681, 17.806], [1.386, 7.854, 19.955], [0.171, 2.542, 21.629], [9.426, 2.542, 23.217], [3.03, 4.294, 23.645], [1.255, 0.794, 19.998], [5.472, 4.292, 23.589], [9.429, 9.543, 23.22], [6.361, 5.764, 17.936], [9.425, 6.042, 23.217], [0.224, 0.795, 23.589], [4.655, 6.218, 16.049], [1.589, 4.294, 22.116], [2.703, 9.544, 21.83], [0.096, 2.52, 19.477], [5.425, 6.043, 21.632], [6.971, 9.399, 17.96], [1.061, 6.057, 17.857], [6.387, 7.508, 16.238], [8.283, 0.796, 23.644], [4.176, 9.544, 23.219], [6.839, 0.794, 22.119], [3.857, 4.452, 16.49], [0.03, 9.628, 19.574], [8.048, 0.563, 14.874], [1.243, 2.807, 17.797], [2.7, 2.544, 21.831], [2.703, 6.043, 21.83], [7.686, 4.206, 18.494], [5.473, 0.795, 23.591], [1.589, 0.793, 22.115], [0.2, 9.488, 15.922], [9.264, 4.261, 19.81], [7.951, 9.544, 21.836], [1.591, 7.794, 22.116], [0.858, 1.146, 15.388], [8.282, 7.791, 23.644], [0.223, 7.795, 23.588], [6.838, 4.294, 22.116], [6.537, 4.499, 20.086], [7.632, 0.975, 18.098], [2.484, 4.482, 17.891], [8.324, 9.006, 10.987], [3.907, 4.406, 19.302], [6.56, 0.595, 19.901], [10.331, 2.675, 16.134], [9.636, 9.967, 14.235], [3.615, 6.62, 17.747], [8.807, 6.047, 14.717], [3.968, 8.393, 15.601], [9.361, 7.865, 19.286], [3.714, 6.221, 14.347], [8.752, 2.423, 14.936], [10.279, 6.195, 16.12], [0.603, 4.443, 15.742], [7.817, 7.861, 14.824], [2.772, 8.276, 18.469], [5.278, 2.897, 19.714], [5.603, 9.442, 16.109], [2.653, 7.854, 14.085], [9.284, 8.025, 16.493], [0.739, 0.532, 13.414], [9.077, 0.188, 16.629]]}, "run_times": ["melt and quench of 2 cells with the learned potential PET-MAD, 64 runs (165 atoms): 2,043 to 7,352 s each on 4 vCPUs (AMD EPYC, Intel Xeon).", "r²SCAN relaxation, 126 runs (165 atoms): 115 to 735 s each on 16 vCPUs (AMD EPYC, Intel Xeon).", "HSE06 single point, 3 runs (165 atoms): 440 to 572 s each on 16 vCPUs (AMD EPYC)."]}